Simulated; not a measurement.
{"formula": "Ba2Pd4AuIn3", "space_group": "P-4m2", "property": "relaxed structure and formation energy", "method": {"name": "r²SCAN", "program": "dft", "known_error": "On alloys and other crystals with few anions or none in our tests, it missed measured formation enthalpies by 0.05 eV per atom and volumes by 1.5% on average. Its competing phases and elements may have used any of our builds. Put on one zero, their energies agreed within 0.13 meV per atom in nine of ten, but about one magnetic run in fifty ended in another state."}, "notes": ["A learned potential took the relaxation's first steps, and DFT finished it. No distortion of lower symmetry was looked for, except any that an order of spins or orbitals brings, so the crystal may be unstable against one.", "The values with spin–orbit coupling rest on a further run, with no atom moved. All the others leave it out.", "The hull is built from a list of measured and predicted phases of these elements, in the same method. Most of those were relaxed by a learned potential and then loosely by DFT, which in a few left the potential's cell as it was.", "In our tests the cohesive energies of 22 transition metals missed by 0.4 eV per atom on average, and a compound carries its elements' errors in proportion.", "The states at the Fermi level are averaged over about 0.1 eV.", "A label such as Pd1 counts that element's sites, in the structure's order.", "The formation energy is relative to bcc Ba, fcc Pd (ferromagnetic in r²SCAN, unlike the real metal; the moments lower that metal by about 10 meV per Pd atom), fcc Au and tetragonal In.", "Our list of phases has no other structure of this formula, so none was compared."], "structure": {"cell": {"a": 4.776, "c": 10.642}, "sites": [["Ba", "2g", 0, 0.5, 0.2501], ["Pd", "1a", 0, 0, 0], ["Pd", "1b", 0.5, 0.5, 0], ["Pd", "2g", 0, 0.5, 0.631], ["Au", "1c", 0.5, 0.5, 0.5], ["In", "1d", 0, 0, 0.5], ["In", "2g", 0, 0.5, 0.8837]], "relaxed_in": "r²SCAN", "before_relaxation": {"source": "a calculated one from the Alexandria database", "space_group": "P-4m2", "cell": {"a": 4.823, "c": 10.727}, "sites": [["Ba", "2g", 0, 0.5, 0.2506], ["Pd", "1a", 0, 0, 0], ["Pd", "1b", 0.5, 0.5, 0], ["Pd", "2g", 0, 0.5, 0.6314], ["Au", "1c", 0.5, 0.5, 0.5], ["In", "1d", 0, 0, 0.5], ["In", "2g", 0, 0.5, 0.8831]]}}, "values": {"formation_energy_eV_per_atom": -0.637, "energy_above_hull_meV_per_atom": 84, "cohesive_energy_eV_per_atom": 3.75, "band_gap_eV": 0.0, "states_at_fermi_level_per_eV_per_atom": 0.47, "unenhanced_sommerfeld_coefficient_mJ_per_K2_per_mol_of_atoms": 1.11, "density_g_per_cm3": 8.5, "volume_Å3_per_atom": 24.27, "magnetic_order": "none", "formation_energy_with_spin_orbit_eV_per_atom": -0.634, "band_gap_with_spin_orbit_eV": 0.0, "states_at_fermi_level_with_spin_orbit_per_eV_per_atom": 0.48, "dimensions_of_bonding": 3, "is_polar": false, "nearest_neighbours_Å": {"Pd–In": 2.69, "Pd–Au": 2.76, "Ba–Au": 3.57}, "neighbours": {"Ba": "2 Au at 3.57 Å, 7 In (2 at 3.57, 4 at 3.66 and 1 at 3.90 Å) and 8 Pd (4 at 3.58 and 4 at 3.61 Å)", "Pd1 and Pd2": "4 In at 2.69 Å, 4 Pd at 3.38 Å and 4 Ba at 3.58 Å", "Pd3": "3 In (1 at 2.69 and 2 at 2.76 Å), 2 Au at 2.76 Å and 4 Ba at 3.61 Å", "Au": "4 Pd at 2.76 Å, 4 In at 3.38 Å and 4 Ba at 3.57 Å [distorted cuboctahedron]", "In1": "4 Pd at 2.76 Å, 4 Au at 3.38 Å and 4 Ba at 3.57 Å", "In2": "5 Pd at 2.69 Å and 5 Ba (4 at 3.66 and 1 at 3.90 Å)"}, "lowest_mixture_of_other_formulas": [{"formula": "BaPd3In2", "space_group": "P6mm", "share_of_atoms": 0.75, "formation_energy_eV_per_atom": -0.707, "structure_is_from": "our own calculations"}, {"formula": "BaAu2", "space_group": "P6/mmm", "share_of_atoms": 0.15, "formation_energy_eV_per_atom": -0.816, "structure_is_from": "the Materials Project"}, {"formula": "BaPdIn2", "space_group": "Cmcm", "share_of_atoms": 0.1, "formation_energy_eV_per_atom": -0.685, "structure_is_from": "the Materials Project"}], "energy_above_that_mixture_meV_per_atom": 84}, "notes_on_the_results": {"notes": ["No lower state came from starting with parallel spins."]}, "run_times": {"relaxation_and_ground_state": ["The learned potential PET-MAD, first guess at the structure, which DFT may not use (10 atoms): 14 s on 4 vCPUs (Intel Xeon).", "r²SCAN single point, 5 runs (10 atoms): from 14 s (128 k-points, light settings) to 35 s (384 k-points) on 4 vCPUs (AMD EPYC), summing to 2.1 min.", "r²SCAN relaxation, 2 runs (10 atoms, 5 steps): 12 s (192 k-points) and 21 s (384 k-points) on 16 vCPUs (AMD EPYC).", "r²SCAN single point with band energies (10 atoms, 192 k-points, bands at 121 k-points): 22 s on 16 vCPUs (AMD EPYC).", "r²SCAN single point with density of states (10 atoms, 72 k-points, 576-point k-mesh for the density of states): 32 s on 4 vCPUs (AMD EPYC).", "r²SCAN+SOC single point with density of states (10 atoms, 72 k-points, 576-point k-mesh for the density of states): 36 s on 16 vCPUs (AMD EPYC).", "Together these used 36 vCPU-minutes."]}}